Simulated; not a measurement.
{"formula": "Y4IrCl5", "space_group": "C2/m", "property": "magnetic ground state among collinear orders", "method": {"name": "r²SCAN+rVV10", "program": "dft", "known_error": "On oxides and halides that come out as metals without a U in our tests, it told rightly whether a magnet has a net moment or is an antiferromagnet in 25 of 44, and gave moments to 32 of 38 that have no magnetic order. Its competing phases and elements may have used any of our builds. Put on one zero, their energies agreed within 0.13 meV per atom in nine of ten, but about one magnetic run in fifty ended in another state."}, "notes": ["The moments are spins alone, and a site's is that within a sphere whose radius is about 0.4 of its atom's shortest bond.", "A label such as Y1 counts that element's sites, in the structure's order.", "The values with spin–orbit coupling rest on a further run, with no atom moved and the spins started along c. All the others leave it out.", "Without a U, r²SCAN+rVV10 can turn an insulating oxide or halide with moments into a metal.", "r²SCAN+rVV10 can give a metal moments that are too large, or that the real one lacks, and can choose the wrong order."], "caution": "Some of these results are doubtful; see the notes after them.", "values": {"magnetic_order": "ferromagnetic", "kind_of_order_is_decided_in_this_method": false, "net_moment_μB_per_formula_unit": 0.83, "magnetisation_T": 0.035, "site_moments_μB": {"Y1": 0.07, "Y2": 0.05, "Ir": -0.04}, "spin_polarisation_at_fermi_level_percent": -74, "with_spin_orbit": {"net_spin_moment_μB_per_formula_unit": 0.7}, "without_it_on_the_same_k_points": {"net_spin_moment_μB_per_formula_unit": 0.93}, "list_of_orders": [{"order": "parallel spins", "energy_meV_per_magnetic_atom": 0}, {"order": "no moments", "energy_meV_per_magnetic_atom": 7.7}]}, "structure": {"cell": {"a": 17.751, "b": 3.892, "c": 8.165, "beta": 105.6}, "sites": [["Y", "4i", 0.1557, 0, 0.0921], ["Y", "4i", 0.4961, 0, 0.7695], ["Ir", "2a", 0, 0, 0], ["Cl", "2c", 0, 0, 0.5], ["Cl", "4i", 0.3245, 0, 0.1442], ["Cl", "4i", 0.3242, 0, 0.664]], "relaxed_in": "r²SCAN+rVV10", "starting_structure": "a calculated one from the Alexandria database"}, "ground_state": {"method": "r²SCAN+rVV10", "program": "dft", "energy_above_hull_meV_per_atom": 33}, "notes_on_the_results": {"notes": ["By their coarse meshes of k-points, the list's energies can be several meV off.", "The polarisation is averaged over about 0.1 eV, and is negative since it favours the minority spin.", "The magnetic order is undecided, since the lowest states are too close to rank with confidence. One of them has no moments, and the values are for another. The pairs that Cl bridges at over 140° are Y–Cl–Y at 5.90 Å (180°) and 5.98 Å (175°), all parallel.", "No state is clearly lower than this one, of those found from six collinear starts. The list's distances and energies, per Y or Ir atom, are from rougher runs with fewer k-points, on the structure relaxed from parallel spins. With the two compared states relaxed and with the full k-points, the best other state lies 2.5 meV per Y or Ir atom higher. One rougher run, whose opposed spins are slight within the atomic spheres, ended 0.6 meV per Y or Ir atom below parallel spins, and isn't counted among the other states."]}}